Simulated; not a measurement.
{"material": "amorphous Ta₀.₉Si₀.₁O₁.₇₈N₀.₄₅ on GaN", "family": "amorphous insulators on GaN and silicon carbide", "design": {"channel": "GaN", "host": "Ta", "guest": "Si", "share": 0.1, "nitrogen": 0.2}, "what": "one cell of amorphous Ta₀.₉Si₀.₁O₁.₇₈N₀.₄₅", "formula": "Ta28N14O55Si3", "method": "Quenched from the melt with the learned potential PET-MAD, which also gave the vibrations, and relaxed with its cell in r²SCAN (our DFT code). The gap with vibrations is from one snapshot, so its difference from the gap at rest is noisy. A gap is at Γ. It passes over one filled level for every 20 anions, and up to as many empty ones that are spread over fewer than ten atoms. The optical permittivity is from r²SCAN in VASP.", "check_against_measurements": {"summary": "Barriers for holes were compared with 18 photoemission values from three groups, mostly of simple oxides on GaN. A change of insulator within one group's values was 0.63 eV off, against 1.03 eV for predicting no change, but among the metal oxides alone it was hardly better than predicting no change. Barriers for electrons failed the same check (1.6 eV off, no better than no change), and oxynitrides, the interface's own dipole and the other properties are unchecked.", "properties": {"barrier for holes": {"bar": "missed, with an error in a change of 0.63 eV, where 0.5 was allowed and predicting no change gives 1.03", "least_change_taken_as_resolved": "0.65 eV"}}, "failed": {"barrier for electrons": "an error in a change of 1.63 eV, against a bar of 0.50 and 1.60 for predicting no change"}}, "known_limit": "Against 12 measured cases on GaN and SiC, ten of this method's conduction edges were within about 0.8 eV, as often high as low. MgO's was about 3 eV too low, and that of an oxide of Al and Ti 1.5 eV too high. So a change in the barrier for electrons between insulators was no better than predicting none.", "caveats": ["By our own rule, a cell is partly crystallised if its cations' strongest Bragg peak is over half a perfect crystal's. Glassy ones have 0.15 to 0.4 of it, and some lie between.", "The hybrid's gaps of these glasses can miss those of real films by about 2 eV either way. Silica's is 9.9 eV against a measured 8.9 (Afanas'ev and Stesmans, 2000), and MgO's barriers on GaN are 2.3 eV for holes and 0.1 for electrons, against a measured 1.2 and 2.8 (Supardan and colleagues, 2019)."], "quench_ps": 13.8, "partly_crystallised": false, "density_g_cm3": 7.138, "optical_permittivity_zz": 4.717, "gap_ev": {"r2scan": 3.077, "hse06": 3.962, "dielectric_dependent_pbe0": 4.409, "dielectric_dependent_pbe0_with_vibrations": 4.195}, "cations": {"Si": {"anions_around": 4.0, "median_bond_angstrom": 1.626}, "Ta": {"anions_around": 5.536, "median_bond_angstrom": 1.96}}, "largest_force_left_ev_angstrom": 0.043, "structure_from_learned_potential": {"lattice_angstrom": [[11.346, 0.0, 0.0], [0.0, 11.346, 0.0], [0.0, 0.0, 11.346]], "sites_fractional": [["O", 0.9624, 0.5978, 0.8232], ["Ta", 0.3277, 0.0742, 0.8645], ["Ta", 0.738, 0.9686, 0.0299], ["O", 0.769, 0.8804, 0.6501], ["Ta", 0.7381, 0.7395, 0.5272], ["N", 0.1066, 0.3895, 0.7871], ["O", 0.041, 0.563, 0.0395], ["Ta", 0.625, 0.2557, 0.1674], ["O", 0.6036, 0.6084, 0.0311], ["O", 0.9931, 0.0127, 0.59], ["Ta", 0.8681, 0.0033, 0.7042], ["O", 0.1085, 0.6276, 0.3551], ["O", 0.9254, 0.6994, 0.2069], ["O", 0.4271, 0.4704, 0.8016], ["N", 0.5571, 0.9548, 0.7095], ["Ta", 0.0356, 0.9288, 0.9231], ["O", 0.2199, 0.5866, 0.8214], ["O", 0.3704, 0.9987, 0.0035], ["Ta", 0.0702, 0.3899, 0.614], ["O", 0.3411, 0.2383, 0.3875], ["O", 0.3352, 0.3464, 0.1794], ["Ta", 0.3904, 0.0942, 0.4675], ["O", 0.6438, 0.2862, 0.7288], ["O", 0.1928, 0.4948, 0.5693], ["O", 0.8942, 0.9044, 0.0105], ["N", 0.4474, 0.0221, 0.3146], ["O", 0.8403, 0.8305, 0.4181], ["O", 0.6705, 0.5269, 0.7145], ["O", 0.7506, 0.891, 0.1845], ["Ta", 0.1946, 0.3176, 0.0955], ["Ta", 0.197, 0.6414, 0.9738], ["Ta", 0.5059, 0.745, 0.0359], ["O", 0.9442, 0.0184, 0.2489], ["O", 0.7058, 0.122, 0.0894], ["O", 0.4566, 0.1495, 0.7974], ["O", 0.1532, 0.0483, 0.8579], ["Ta", 0.2107, 0.7525, 0.2899], ["O", 0.0411, 0.2182, 0.6803], ["Ta", 0.3689, 0.0593, 0.1651], ["O", 0.9182, 0.4795, 0.3206], ["O", 0.095, 0.9723, 0.0709], ["O", 0.0699, 0.8534, 0.3086], ["O", 0.9514, 0.076, 0.8424], ["Ta", 0.9483, 0.4561, 0.9222], ["Ta", 0.1087, 0.1276, 0.5402], ["O", 0.5305, 0.3314, 0.2906], ["O", 0.3203, 0.9382, 0.7644], ["Ta", 0.0321, 0.562, 0.221], ["Ta", 0.763, 0.4477, 0.3579], ["O", 0.3421, 0.4719, 0.3642], ["Ta", 0.3329, 0.574, 0.5032], ["O", 0.2604, 0.1227, 0.5982], ["O", 0.6096, 0.8138, 0.4242], ["Ta", 0.4198, 0.8525, 0.6612], ["N", 0.0263, 0.3063, 0.9905], ["N", 0.5264, 0.1484, 0.5387], ["Ta", 0.468, 0.8479, 0.3535], ["O", 0.7493, 0.9833, 0.8525], ["N", 0.2503, 0.2411, 0.9051], ["N", 0.2494, 0.4616, 0.0063], ["N", 0.6064, 0.8762, 0.9807], ["N", 0.3878, 0.9213, 0.514], ["Ta", 0.8895, 0.8525, 0.2669], ["Ta", 0.5907, 0.1256, 0.6848], ["O", 0.1195, 0.7854, 0.9352], ["O", 0.8666, 0.6835, 0.6272], ["Si", 0.6889, 0.5079, 0.0823], ["O", 0.961, 0.8438, 0.7793], ["Ta", 0.2731, 0.4219, 0.8495], ["Ta", 0.7513, 0.3953, 0.6738], ["O", 0.733, 0.5983, 0.4441], ["Si", 0.896, 0.7104, 0.7651], ["Ta", 0.1111, 0.0147, 0.2329], ["Ta", 0.0799, 0.2196, 0.8546], ["O", 0.0854, 0.282, 0.4801], ["N", 0.4843, 0.7946, 0.191], ["N", 0.2203, 0.1439, 0.169], ["O", 0.4819, 0.1715, 0.1229], ["Ta", 0.5001, 0.5849, 0.6975], ["O", 0.752, 0.2978, 0.2684], ["N", 0.3414, 0.7186, 0.3891], ["Ta", 0.6472, 0.8382, 0.8019], ["N", 0.3655, 0.6879, 0.6406], ["N", 0.4737, 0.5042, 0.5564], ["O", 0.6921, 0.5241, 0.2236], ["O", 0.6055, 0.7319, 0.6398], ["Si", 0.3886, 0.3498, 0.3118], ["O", 0.5111, 0.7376, 0.8325], ["O", 0.1518, 0.0613, 0.3944], ["O", 0.9192, 0.44, 0.607], ["O", 0.3466, 0.7089, 0.9969], ["O", 0.819, 0.4975, 0.0243], ["O", 0.6307, 0.376, 0.0576], ["O", 0.2611, 0.9101, 0.2245], ["O", 0.7644, 0.1159, 0.6498], ["O", 0.8517, 0.3747, 0.8147], ["O", 0.7737, 0.7292, 0.8363], ["O", 0.1909, 0.6564, 0.1582], ["O", 0.7293, 0.3726, 0.5049], ["O", 0.1041, 0.4069, 0.202]]}, "structure_after_r2scan": {"lattice_angstrom": [[11.698, 0.053, 0.181], [0.053, 10.846, 0.193], [0.181, 0.193, 11.424]], "sites_fractional": [["O", 0.9632, 0.6055, 0.8251], ["Ta", 0.318, 0.0632, 0.8558], ["Ta", 0.7481, 0.9674, 0.0384], ["O", 0.7668, 0.8997, 0.65], ["Ta", 0.7398, 0.7377, 0.5313], ["N", 0.1015, 0.4014, 0.7957], ["O", 0.0407, 0.5573, 0.0428], ["Ta", 0.6189, 0.2487, 0.172], ["O", 0.5981, 0.6233, 0.0536], ["O", 0.9735, 0.044, 0.5826], ["Ta", 0.8587, 0.0239, 0.7059], ["O", 0.1046, 0.6033, 0.3609], ["O", 0.9345, 0.6897, 0.2146], ["O", 0.4238, 0.4588, 0.7931], ["N", 0.564, 0.9711, 0.7179], ["Ta", 0.031, 0.9325, 0.9177], ["O", 0.2281, 0.6021, 0.8243], ["O", 0.377, 0.987, 0.9876], ["Ta", 0.0746, 0.4011, 0.6196], ["O", 0.3258, 0.2394, 0.3914], ["O", 0.3332, 0.3454, 0.1743], ["Ta", 0.3933, 0.0969, 0.4725], ["O", 0.621, 0.3049, 0.7469], ["O", 0.2125, 0.497, 0.5827], ["O", 0.8965, 0.8943, 0.0078], ["N", 0.4342, 0.0231, 0.3227], ["O", 0.8316, 0.8396, 0.4228], ["O", 0.6882, 0.5215, 0.6925], ["O", 0.7511, 0.8743, 0.1868], ["Ta", 0.2036, 0.3005, 0.0912], ["Ta", 0.2039, 0.6422, 0.9818], ["Ta", 0.5011, 0.7619, 0.0341], ["O", 0.9431, 0.0032, 0.2266], ["O", 0.7187, 0.1255, 0.0935], ["O", 0.4231, 0.1646, 0.7716], ["O", 0.1549, 0.0408, 0.835], ["Ta", 0.1978, 0.7369, 0.3012], ["O", 0.0782, 0.2258, 0.6767], ["Ta", 0.3829, 0.0232, 0.1611], ["O", 0.917, 0.4556, 0.3141], ["O", 0.0802, 0.0147, 0.0504], ["O", 0.0685, 0.8487, 0.3201], ["O", 0.9548, 0.0899, 0.8367], ["Ta", 0.9451, 0.458, 0.9287], ["Ta", 0.0998, 0.1381, 0.5184], ["O", 0.5163, 0.3192, 0.2871], ["O", 0.3287, 0.9226, 0.7603], ["Ta", 0.0359, 0.5418, 0.2203], ["Ta", 0.767, 0.4357, 0.3626], ["O", 0.3469, 0.4787, 0.3576], ["Ta", 0.3459, 0.566, 0.5043], ["O", 0.2451, 0.0894, 0.5638], ["O", 0.6064, 0.7938, 0.4181], ["Ta", 0.4424, 0.8422, 0.6698], ["N", 0.0247, 0.3047, 0.9952], ["N", 0.5222, 0.1681, 0.5359], ["Ta", 0.4665, 0.8422, 0.3631], ["O", 0.7586, 0.9924, 0.8573], ["N", 0.2421, 0.2362, 0.9118], ["N", 0.2505, 0.4602, 0.0023], ["N", 0.617, 0.8861, 0.9857], ["N", 0.4152, 0.9144, 0.5217], ["Ta", 0.887, 0.8452, 0.2693], ["Ta", 0.5705, 0.1491, 0.6871], ["O", 0.1172, 0.7901, 0.9461], ["O", 0.8681, 0.6926, 0.6268], ["Si", 0.689, 0.516, 0.0929], ["O", 0.9574, 0.854, 0.7744], ["Ta", 0.2678, 0.4274, 0.8443], ["Ta", 0.7618, 0.3707, 0.682], ["O", 0.7452, 0.5938, 0.4496], ["Si", 0.8937, 0.7176, 0.7632], ["Ta", 0.1124, 0.0094, 0.2155], ["Ta", 0.0804, 0.2223, 0.8578], ["O", 0.0855, 0.3076, 0.4774], ["N", 0.4655, 0.8413, 0.1815], ["N", 0.2385, 0.1278, 0.16], ["O", 0.4946, 0.1446, 0.1218], ["Ta", 0.5168, 0.555, 0.6839], ["O", 0.7348, 0.2862, 0.2797], ["N", 0.3344, 0.723, 0.3933], ["Ta", 0.6538, 0.8529, 0.8118], ["N", 0.3923, 0.6735, 0.6387], ["N", 0.4828, 0.4791, 0.5483], ["O", 0.6985, 0.5275, 0.2328], ["O", 0.6073, 0.7371, 0.6483], ["Si", 0.3799, 0.3469, 0.3057], ["O", 0.5116, 0.7589, 0.8489], ["O", 0.1047, 0.091, 0.3626], ["O", 0.9239, 0.4398, 0.6182], ["O", 0.3457, 0.7118, 0.0069], ["O", 0.8131, 0.5083, 0.0249], ["O", 0.6285, 0.3827, 0.0672], ["O", 0.2427, 0.8935, 0.2063], ["O", 0.7632, 0.1594, 0.6683], ["O", 0.8532, 0.3673, 0.8252], ["O", 0.7713, 0.7297, 0.8331], ["O", 0.1852, 0.6464, 0.1642], ["O", 0.7481, 0.3566, 0.5135], ["O", 0.1064, 0.3833, 0.2014]]}, "run_times": ["r²SCAN and HSE06 on the channel's crystal in our DFT code (4 atoms): 11 s on 16 vCPUs (Intel Xeon).", "melt, quench and vibrations of the glass with PET-MAD, 6 runs (100 atoms): 990 to 1,736 s each on 4 vCPUs (AMD EPYC, Intel Xeon).", "r²SCAN relaxation of the glass in our DFT code, 6 runs (100 atoms): 246 to 789 s each on 16 vCPUs (Intel Xeon).", "levels of the glass in our DFT code, once with HSE06 and twice with dielectric-dependent PBE0, 6 runs (100 atoms): 361 to 984 s each on 16 vCPUs (Intel Xeon).", "melt and quench of the insulator on the channel with PET-MAD, 10 runs (283 atoms): 893 to 1,478 s each on 16 vCPUs (AMD EPYC, Intel Xeon).", "r²SCAN relaxation of the stack in our DFT code, 10 runs (373 atoms): 427 to 1,465 s each on 16 vCPUs (Intel Xeon)."]}